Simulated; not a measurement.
{"formula": "RbPF6", "space_group": "R-3m", "property": "refractive index and optical absorption", "method": {"name": "r²SCAN by independent particles, moved to HSE06's gap, without excitons, local fields, phonons or spin–orbit coupling", "program": "dft", "known_error": "In our tests on 54 crystals with direct gaps over 1.2 eV, it missed the refractive index measured below the gap by 3% on average, while Abbe numbers were about a quarter too high, and absorption near the edge was often only half the measured."}, "notes": ["The onsets rest on HSE06's gap, which is too narrow in such halides, and leave out excitons, which lower a real edge and so take back part of that error. In our tests on five, that gap lay from 1.5 eV under the measured edge of absorption to 0.3 above it.", "The remaining notes are on the crystal's structure and ground state.", "The gap of a halide in r²SCAN is typically 25 to 35% too narrow, by our tests."], "caution": "The crystal's structure or ground state is in some doubt; see the notes after the results.", "structure": {"cell": {"a": 5.33, "c": 14.421}, "sites": [["Rb", "3a", 0, 0, 0], ["P", "3b", 0, 0, 0.5], ["F", "18h", 0.1431, 0.8569, 0.4353]], "relaxed_in": "r²SCAN", "starting_structure": "a calculated one from the Alexandria database"}, "values": {"refractive_index_at_long_wavelengths": 1.37, "electronic_permittivity": 1.87, "refractive_index_at_589_nm": 1.37, "birefringence_at_long_wavelengths": 0.001, "birefringence_at_589_nm": 0.001, "abbe_number": 150, "onset_of_direct_absorption_at_1_per_μm_eV": 10.92, "onset_above_band_gap_eV": 0.96, "onset_of_direct_absorption_at_10_per_μm_eV": 11.31, "direct_absorption_at_589_nm_per_μm": 0, "efficiency_of_an_ideal_solar_cell_0.5_μm_thick_by_direct_absorption_percent": 0.0}, "ground_state": {"method": "r²SCAN", "program": "dft", "energy_above_hull_meV_per_atom": 6, "magnetic_order": "none"}, "notes_on_the_results": {"notes": ["Every transition is moved up by 1.43 eV, which makes the least direct gap 10.05 eV, as in HSE06. The band gap in HSE06 is 9.96 eV, and without phonons nothing is absorbed between the two.", "The transition across r²SCAN's least direct gap, at Γ, is forbidden or nearly so: its Kane energy 2|p|²/m is under 0.01 eV. The first transition at that point whose mean Kane energy is 1 eV or more lies 0.89 eV higher.", "Direct absorption that is under 1 per μm, but can still matter in a thick piece, begins at the least direct gap of 10.05 eV.", "The polarisations' onsets lie close together: their spread, from where one reaches 1 per μm to where all do, is 0.03 eV.", "Up to 17 eV, the mean ε₂, smoothed by 0.1 eV, has peaks of 1.2 at 13.2 eV and 1.6 at 16.4 eV.", "The remaining notes are on the crystal's structure and ground state.", "The crystal lies 6 meV per atom above another structure of this formula, one built by analogy with a form of KPF₆, in space group R-3."]}, "run_times": {"this_property": ["HSE06 single point with band energies (8 atoms, 50 k-points, bands at 2 k-points): 11 s on 16 vCPUs (Intel Xeon).", "r²SCAN single point with independent-particle optics (8 atoms, 162 k-points, 81-point k-mesh for the optics, 61 bands, k·p interpolation between the k-points): 28 s on 4 vCPUs (Intel Xeon).", "r²SCAN single point with independent-particle optics (8 atoms, 162 k-points, 1 k-point for the optics, 23 empty bands): 9 s on 4 vCPUs (Intel Xeon).", "Together these used 5.4 vCPU-minutes."]}}